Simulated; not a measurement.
{"formula": "CsI", "space_group": "Fm-3m", "property": "phonon spectrum", "method": {"name": "harmonic phonons by finite displacements in r²SCAN+rVV10", "program": "The DFT code for the forces and phonopy 4.13 for the interpolation, with our own scripts for the force constants and sums", "known_error": "In our tests of r²SCAN on insulators without moments, the highest optical frequency at Γ, without any longitudinal shift, was typically 1.3% from the measured one (91 crystals) and the entropy at 298 K 1.2% (62), with nine in ten within about 6 and 4%, but one soft polar mode was 30% too low."}, "notes": ["The force constants are from frozen waves at 8 distinct wavevectors, on a superlattice that is at least 21 Å across.", "The LO–TO splitting is from Born charges and ε∞ found by perturbation theory with r²SCAN.", "The optical frequencies at Γ are without the shift of the longitudinal modes.", "The sums over the modes are given whether or not the crystal survives to each temperature, and leave out anharmonicity and thermal expansion.", "An instability between the calculated wavevectors could be missed, as could a weak one to a uniform strain.", "The Debye temperature is that of a Debye spectrum with the same mean frequency, and can lie far from the usual one, which rests on the sound waves.", "The dispersion's lines are in the reciprocal axes of the conventional cell, and run from Γ up to the wave that doubles the primitive cell. A point with * is interpolated, which is least sure for the lowest branches, and can make a real mode imaginary. At ζ = 0 the longitudinal modes have their shift for that direction.", "The values leave out spin–orbit coupling.", "The remaining notes are on the crystal's structure and ground state.", "A real form can lie above another if it is made at high pressure or temperature. DFT can also misrank two forms, as r²SCAN puts rutile above anatase, and hcp Co above bcc.", "The gap of a halide in r²SCAN+rVV10 is typically 25 to 35% too narrow, by our tests.", "With spin–orbit coupling a gap in r²SCAN+rVV10 is usually too narrow, so it needn't be nearer the real one than the gap without."], "values": {"has_imaginary_modes": false, "highest_frequency_cm-1": 91, "optical_frequencies_at_gamma_cm-1": [69, 69, 69], "highest_longitudinal_frequency_at_gamma_cm-1": 91, "frequencies_at_zone_boundary_cm-1": {"X": [17, 17, 34, 71, 71, 72], "L": [50, 50, 53, 53, 62, 68]}, "dispersion_cm-1": {"(ζ, 0, 0)": {"ζ = 0": [0, 0, 0, 69, 69, 91], "ζ = 1/4*": [8, 8, 29, 69, 69, 85], "ζ = 1/2": [12, 12, 53, 69, 70, 70], "ζ = 3/4*": [16, 16, 47, 67, 70, 70], "ζ = 1": [17, 17, 34, 71, 71, 72]}, "(ζ, ζ, 0)": {"ζ = 0": [0, 0, 0, 69, 69, 91], "ζ = 1/4*": [11, 28, 32, 64, 70, 85], "ζ = 1/2": [22, 50, 53, 56, 67, 71], "ζ = 3/4*": [31, 32, 40, 66, 69, 72], "ζ = 1": [17, 17, 34, 71, 71, 72]}, "(ζ, ζ, ζ)": {"ζ = 0": [0, 0, 0, 69, 69, 91], "ζ = 1/8*": [15, 15, 18, 68, 68, 89], "ζ = 1/4": [29, 29, 35, 65, 65, 84], "ζ = 3/8*": [41, 41, 51, 59, 59, 77], "ζ = 1/2": [50, 50, 53, 53, 62, 68]}}, "density_of_states": {"bin_width_cm-1": 5, "percent_of_modes": [0, 0, 1, 4, 5, 6, 7, 6, 6, 6, 6, 8, 9, 16, 14, 2, 1, 1, 0]}, "mean_frequency_cm-1": 52, "mean_frequency_by_element_cm-1": {"Cs": 52, "I": 51}, "debye_temperature_of_the_mean_frequency_K": 99, "widest_gap_cm-1": 0, "zero_point_energy_meV_per_atom": 9.6, "vibrational_free_energy_meV_per_atom": {"50 K": 5, "100 K": -9, "200 K": -55, "298 K": -114, "600 K": -337, "1000 K": -694}, "vibrational_entropy_J_per_K_mol_atoms": {"50 K": 19.6, "100 K": 35.1, "200 K": 52.0, "298 K": 61.8, "600 K": 79.2, "1000 K": 92.0}, "isochoric_heat_capacity_J_per_K_mol_atoms": {"50 K": 20.5, "100 K": 23.7, "200 K": 24.6, "298 K": 24.8, "600 K": 24.9, "1000 K": 24.9}, "isochoric_specific_heat_at_298_K_J_per_g_K": 0.191, "mean_on_site_force_constant_N_per_m": {"Cs": 24, "I": 22}, "rms_displacement_along_one_axis_at_298_K_Å": {"Cs": 0.208, "I": 0.213}, "rms_displacement_along_one_axis_at_0_K_Å": {"Cs": 0.055, "I": 0.056}}, "measured": ["Measured on CsI (Pm-3m): Debye temperature 102 K.", "Measured on CsI (Pm-3m): Debye temperature 127 K.", "Measured on CsI (Pm-3m): Debye temperature 100 K.", "Measured on CsI (Pm-3m): heat capacity 52.2 J/(mol K).", "Measured on CsI (Pm-3m): heat capacity 52.8 J/(mol K) (298 K).", "Measured on CsI (Pm-3m): heat capacity 52.8 J/(mol K) (298.15 K, evaluated compilation).", "Measured on CsI (Pm-3m): highest zone-centre phonon 63.7 cm⁻¹ (give or take 1.7).", "Measured on CsI (Pm-3m): standard entropy 123.05 J/(mol K) (298.15 K).", "Measured on CsI (Pm-3m): standard entropy 126 J/(mol K) (298 K).", "Measured on CsI (Pm-3m): standard entropy 29.41 cal/(mol K) (298 K).", "Measured on CsI (CsCl type, Pm-3m): zone-centre LO phonon 85 cm⁻¹ (infrared reflectivity oscillator fit)."], "structure": {"cell": {"a": 7.674}, "sites": [["Cs", "4a", 0, 0, 0], ["I", "4b", 0.5, 0.5, 0.5]], "relaxed_in": "r²SCAN+rVV10", "starting_structure": "a calculated one from the Materials Project"}, "ground_state": {"method": "r²SCAN+rVV10", "program": "dft", "energy_above_hull_meV_per_atom": 41, "magnetic_order": "none"}, "notes_on_the_results": {"notes": ["The zone's boundary is listed only where a wave doubles the cell. The softest mode there has 51% of its kinetic energy on I and 49% on Cs, and moves the atoms mostly across the wavevector.", "The spectrum has no gap wider than 6 cm⁻¹.", "The remaining notes are on the crystal's structure and ground state.", "The crystal lies 41 meV per atom above another structure of this formula, a measured one (COD 9008790) in space group Pm-3m."]}, "run_times": {"this_property": ["r²SCAN+rVV10 single point, 6 runs: from 6 s (2 atoms, 256 k-points) to 17 s (4 atoms, 128 k-points) on 4 vCPUs (AMD EPYC), summing to 76 s.", "r²SCAN+rVV10 single point, 6 runs (8 atoms, 64 k-points): 9 to 12 s each on 16 vCPUs (AMD EPYC), summing to 66 s.", "r²SCAN DFPT permittivity and Born charges with their ground state (2 atoms, 5×5×5 k-mesh, further k-points of its own for the field's response): 13 s on 4 vCPUs (AMD EPYC).", "phonopy, phonon spectrum and thermal properties from given force constants (2 atoms): 2 s on 4 vCPUs (Intel Xeon).", "phonopy, phonon density of states from given force constants (2 atoms): 2 s on 4 vCPUs (Intel Xeon).", "phonopy, phonon dispersion from given force constants (2 atoms): 1 s on 4 vCPUs (Intel Xeon).", "Together these used 24 vCPU-minutes."]}}